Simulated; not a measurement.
{"formula": "YRh4CuGa2", "space_group": "P4/mmm", "property": "Bader charges", "method": {"name": "r²SCAN, with Bader's analysis of the density", "program": "our DFT code", "known_error": "In our tests on over 100 crystals, our DFT code's and VASP's mean charges of an element differed by 0.01 e in the median, and by about 0.3 e at most, in perchlorates, where our DFT code's match a calculation with all the electrons."}, "notes": ["Sites are numbered by element in the order of the structure's list, and are given only where an element's atoms differ by 0.05 e or more.", "A Bader charge is not an oxidation state: in a salt it's usually smaller, and in an alloy it also counts how the atoms share the space.", "Our own script averages the atoms' charges, and gives any maximum of the density on a bond between two like atoms of a non-metal or metalloid to those atoms.", "Electrons between the atoms, as in an electride, count as an atom's unless the density has a maximum there."], "structure": {"cell": {"a": 4.342, "c": 6.239}, "sites": [["Y", "1a", 0, 0, 0], ["Rh", "4i", 0, 0.5, 0.2728], ["Cu", "1d", 0.5, 0.5, 0.5], ["Ga", "1b", 0, 0, 0.5], ["Ga", "1c", 0.5, 0.5, 0]], "relaxed_in": "r²SCAN", "starting_structure": "a calculated one from the Open Quantum Materials Database"}, "values": {"mean_charges_e": {"Y": 1.61, "Rh": -0.65, "Cu": 0.2, "Ga": 0.4}, "charges_of_unlike_sites_e": {"Ga1": 0.55, "Ga2": 0.25}, "mean_basin_volumes_Å3": {"Y": 12.3, "Rh": 17.3, "Cu": 10.9, "Ga": 12.6}}, "ground_state": {"method": "r²SCAN", "program": "our DFT code", "energy_above_hull_meV_per_atom": 51, "magnetic_order": "none"}, "run_times": {"this_property": ["Our DFT code, r²SCAN single point with Bader charges (8 atoms, 720 k-points): 26 s on 4 vCPUs (AMD EPYC)."]}}